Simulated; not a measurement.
{"material": "amorphous Si₇₈K₂₂ oxide", "family": "silicate glasses and oxynitrides", "design": {"base": "Si", "second": "K", "second_percent": 22, "third": null, "third_percent": 0, "fourth": null, "fourth_percent": 0, "nitrogen": 0}, "nominal_atomic_percent": {"K": 8.24, "O": 62.55, "Si": 29.21}, "method": "One cell of this glass, which learned potentials quenched from the melt and DFT then relaxed. One cell's values scatter about the glass's. Springs kept the hot anions from pairing. So fast a quench leaves more disorder than a real glass has, and the composition may really crystallise or unmix. VASP then calculated the cells in r²SCAN+rVV10 at one k-point, without spin. A cell counts as relaxed if no force is over 0.15 eV/Å. A learned potential proposes how the ions follow a strain or a field, and directions in which it slides are pinned. That can leave one cell's modulus a fifth too high. The moduli are Voigt's averages, an upper bound. Neighbours are counted within 1.32 times the cation's usual distance to its three nearest anions, and their means are over the cations. The mean bond length averages each kind of bond's median. The formation energy is from the elements' crystals and molecules, whose runs had their own cutoff and k-meshes, with no correction. The electrons' responses are plain r²SCAN's. The spectrum is of independent electrons on a finer mesh, with the empty bands raised by HSE06's shift. Tauc's line is fitted where α is 30,000 to 200,000 per cm, and no gap is given where it ends well below the cells' lowest transitions. The index is at 633 nm, from ε∞ in a finite field, with that spectrum's dispersion.", "check_against_measurements": {"summary": "Against measurements on dense films and bulk glasses of oxides and oxynitrides, this method's mean error, and its root-mean-square error in a change, were: density 1% low and 5% (45 cases); Young's modulus 18% low and 21% (29 cases); index 1% high and 3% (34 cases); dielectric constant κ 3% low and 37% (76 cases); Tauc gap 13% low and 23% (31 cases, and 1 with no value). Over amorphous materials of all sorts, they were 1% high and 2% for 50 bond lengths, and 1% high and 13% for 53 coordination numbers. No formation energy or thermal conductivity was compared.", "properties": {"density": {"bar": "met", "least_change_taken_as_resolved": "12%"}, "Young's modulus": {"bar": "missed, with an error in a change of 21% (23% among films), against a bar of 11% and 64% for predicting no change", "least_change_taken_as_resolved": "26%"}, "refractive index": {"bar": "missed, with an error in a change of 4.1% among films, against a bar of 3.5% and 19% for predicting no change", "least_change_taken_as_resolved": "7%"}, "dielectric constant κ": {"bar": "missed, with an error in a change of 37% (45% among films), against a bar of 15% and 90% for predicting no change", "least_change_taken_as_resolved": "57%"}, "Tauc gap": {"bar": "missed, with an error in a change of 23%, against a bar of 9% and 39% for predicting no change", "least_change_taken_as_resolved": "26%"}, "mean bond length": {"bar": "missed, with an error in a change of 2.7% among films, against a bar of 2% and 22% for predicting no change", "least_change_taken_as_resolved": "4%"}, "mean coordination number": {"bar": "missed, with an error in a change of 13% (15% among films), against a bar of 10% and 69% for predicting no change", "least_change_taken_as_resolved": "17%"}}}, "atoms_in_the_cell": {"K": 8, "O": 62, "Si": 29}, "density_g_per_cm3": 2.323, "youngs_modulus_gpa": 48.806, "mean_coordination": 4.703, "mean_bond_length_angstrom": 2.068, "formation_energy_ev_per_atom": -2.895, "bulk_modulus_gpa": 26.519, "shear_modulus_gpa": 20.451, "failures": [], "structure_from_the_learned_potential": {"cubic_cell_side_angstrom": 11.489, "positions_angstrom": {"K": [[7.787, 7.649, 5.982], [11.219, 0.251, 2.878], [8.072, 7.835, 10.141], [4.536, 8.664, 7.721], [1.122, 9.83, 10.281], [8.773, 0.323, 6.744], [6.16, 4.609, 9.244], [0.761, 5.155, 5.555]], "O": [[7.463, 6.178, 1.421], [3.736, 4.486, 4.642], [0.228, 2.659, 1.551], [6.469, 1.006, 5.295], [9.435, 5.028, 5.999], [3.023, 7.206, 11.287], [4.478, 10.863, 5.016], [9.371, 2.213, 2.167], [1.913, 1.659, 11.298], [1.875, 11.266, 4.91], [4.19, 10.422, 0.913], [3.282, 0.359, 2.813], [5.419, 7.135, 9.773], [9.102, 9.182, 3.686], [4.186, 0.583, 10.305], [2.984, 9.264, 2.952], [2.281, 4.722, 0.135], [2.794, 2.452, 9.017], [6.67, 9.988, 6.286], [10.969, 0.695, 5.612], [10.632, 8.105, 9.477], [1.72, 0.894, 7.219], [4.206, 2.979, 11.127], [2.574, 3.458, 6.713], [7.256, 0.816, 1.185], [7.834, 9.753, 1.389], [7.897, 3.057, 5.474], [8.678, 2.174, 11.071], [1.622, 6.956, 3.207], [9.674, 4.646, 1.55], [3.903, 3.897, 2.086], [5.839, 3.257, 3.801], [6.822, 10.559, 3.692], [7.289, 3.566, 1.382], [10.253, 3.455, 4.07], [4.847, 5.385, 0.101], [9.991, 1.297, 9.016], [10.763, 5.824, 7.993], [0.588, 6.625, 0.823], [6.827, 8.005, 3.16], [6.192, 10.485, 10.872], [0.559, 10.087, 6.857], [8.664, 11.058, 10.745], [5.289, 3.149, 6.315], [3.519, 1.841, 4.917], [9.383, 3.73, 8.416], [1.486, 10.621, 1.197], [10.5, 7.02, 3.018], [0.348, 2.993, 7.878], [1.935, 8.394, 5.305], [3.803, 9.55, 9.868], [10.772, 8.11, 5.505], [0.338, 4.743, 2.775], [8.03, 6.015, 8.043], [0.996, 7.601, 7.562], [0.314, 9.223, 3.435], [8.12, 4.915, 3.639], [5.36, 7.692, 0.976], [10.929, 0.745, 11.388], [1.106, 6.239, 9.764], [5.39, 5.848, 3.049], [11.303, 3.102, 10.396]], "Si": [[10.495, 8.384, 3.896], [0.675, 8.575, 6.334], [0.804, 0.061, 6.121], [6.104, 10.892, 5.137], [7.632, 9.401, 2.959], [1.847, 2.402, 7.735], [4.746, 4.395, 3.35], [2.889, 10.549, 1.858], [3.308, 0.317, 4.407], [0.391, 2.081, 0.067], [3.774, 3.224, 5.671], [7.402, 10.921, 0.326], [6.375, 2.594, 5.191], [0.366, 6.285, 2.389], [0.032, 7.021, 8.802], [9.551, 0.9, 10.544], [1.74, 6.218, 11.235], [8.139, 2.192, 1.138], [9.31, 5.206, 7.659], [8.953, 4.086, 4.779], [4.653, 6.99, 11.127], [6.181, 6.931, 2.121], [8.136, 4.834, 1.997], [10.623, 2.84, 8.932], [4.524, 10.54, 10.82], [1.796, 8.509, 3.677], [10.613, 3.553, 2.414], [3.79, 4.259, 0.518], [3.269, 1.859, 10.446]]}}, "structure_relaxed_by_dft": {"cubic_cell_side_angstrom": 11.485, "positions_angstrom": {"K": [[7.705, 7.537, 5.882], [11.244, 0.277, 2.904], [8.076, 7.857, 10.084], [4.549, 8.679, 7.731], [1.114, 9.836, 10.313], [8.792, 0.209, 6.804], [6.228, 4.574, 9.312], [0.738, 5.142, 5.564]], "O": [[7.472, 6.191, 1.411], [3.753, 4.493, 4.642], [0.238, 2.656, 1.564], [6.474, 0.997, 5.328], [9.439, 5.035, 5.995], [3.006, 7.171, 11.296], [4.479, 10.856, 5.024], [9.366, 2.206, 2.159], [1.896, 1.656, 11.269], [1.873, 11.274, 4.927], [4.227, 10.462, 0.937], [3.282, 0.376, 2.829], [5.417, 7.103, 9.753], [9.095, 9.18, 3.662], [4.127, 0.533, 10.255], [3.002, 9.271, 2.951], [2.277, 4.682, 0.111], [2.812, 2.476, 9.012], [6.682, 9.949, 6.269], [10.959, 0.721, 5.63], [10.652, 8.132, 9.465], [1.713, 0.91, 7.239], [4.216, 2.935, 11.143], [2.569, 3.474, 6.706], [7.228, 0.825, 1.173], [7.812, 9.754, 1.374], [7.897, 3.065, 5.48], [8.656, 2.187, 11.065], [1.635, 6.962, 3.175], [9.681, 4.643, 1.546], [3.899, 3.885, 2.085], [5.844, 3.239, 3.803], [6.817, 10.573, 3.682], [7.283, 3.578, 1.39], [10.246, 3.44, 4.07], [4.837, 5.373, 0.097], [9.991, 1.313, 9.017], [10.747, 5.837, 7.993], [0.571, 6.584, 0.809], [6.808, 8.013, 3.147], [6.186, 10.503, 10.833], [0.562, 10.092, 6.857], [8.656, 11.066, 10.74], [5.296, 3.157, 6.325], [3.525, 1.845, 4.934], [9.368, 3.747, 8.417], [1.507, 10.64, 1.202], [10.504, 7.018, 3.01], [0.352, 3.022, 7.897], [1.935, 8.402, 5.291], [3.801, 9.459, 9.944], [10.768, 8.129, 5.492], [0.344, 4.736, 2.793], [8.006, 6.029, 8.021], [0.997, 7.589, 7.539], [0.321, 9.226, 3.415], [8.13, 4.933, 3.641], [5.34, 7.687, 0.963], [10.913, 0.757, 11.393], [1.103, 6.221, 9.745], [5.402, 5.834, 3.032], [11.275, 3.123, 10.413]], "Si": [[10.493, 8.389, 3.879], [0.676, 8.581, 6.323], [0.8, 0.078, 6.135], [6.107, 10.882, 5.139], [7.621, 9.408, 2.948], [1.848, 2.426, 7.739], [4.754, 4.382, 3.344], [2.911, 10.563, 1.87], [3.31, 0.323, 4.423], [0.384, 2.091, 0.073], [3.781, 3.233, 5.677], [7.387, 10.927, 0.313], [6.381, 2.585, 5.204], [0.37, 6.274, 2.385], [0.039, 7.027, 8.79], [9.54, 0.916, 10.542], [1.728, 6.182, 11.219], [8.122, 2.196, 1.142], [9.296, 5.221, 7.651], [8.953, 4.086, 4.78], [4.636, 6.982, 11.108], [6.178, 6.931, 2.102], [8.144, 4.846, 1.996], [10.611, 2.862, 8.938], [4.519, 10.517, 10.828], [1.805, 8.512, 3.66], [10.613, 3.549, 2.419], [3.79, 4.234, 0.512], [3.262, 1.844, 10.433]]}}, "run_times": ["melt and quench on the learned potential PET-MAD-S 1.6 (with VASP's single points, to correct its pressure), 6 runs (99 atoms): 6,465 to 7,270 s each on 4 vCPUs (AMD EPYC).", "r²SCAN+rVV10 relaxation in VASP, 6 runs (99 atoms): 261 to 1,475 s each on 16 vCPUs (AMD EPYC, Intel Xeon).", "r²SCAN response to a field in VASP, 4 runs (99 atoms): 767 to 1,570 s each on 16 vCPUs (AMD EPYC, Intel Xeon).", "r²SCAN+rVV10 force constants in VASP, 4 runs (99 atoms): 610 to 938 s each on 16 vCPUs (AMD EPYC, Intel Xeon).", "r²SCAN+rVV10 elastic constants in VASP, 6 runs (99 atoms): 670 to 1,034 s each on 16 vCPUs (AMD EPYC, Intel Xeon).", "HSE06 levels in VASP, 4 runs (99 atoms): 135 to 214 s each on 16 vCPUs (AMD EPYC, Intel Xeon).", "r²SCAN optical spectrum in VASP, 4 runs (99 atoms): 458 to 959 s each on 16 vCPUs (AMD EPYC, Intel Xeon).", "r²SCAN response to a field in VASP (again, by damped steps, as the Born charges had missed their sum rule) (99 atoms): 2,000 s on 16 vCPUs (Intel Xeon)."]}